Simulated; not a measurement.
{"formula": "CaFe2Si4O12", "space_group": "C2", "property": "electronic permittivity and Born charges", "method": {"name": "HSE06 perturbation theory, with the ions held, on the structure from r²SCAN+U (U = 2.5 eV on Fe), in its magnetic order", "program": "dft", "known_error": "In our tests of HSE06 on 15 magnetic insulators, beside four in which it gave no value or didn't finish, the electronic permittivity was typically 6% from the measured one, and no crystal's mean error was much over 10%, except in two compounds of Eu, whose values were 20 and 51% too high."}, "notes": ["The indices and the reflectance, at normal incidence, hold well below the gap and above the vibrations, and the polarisability is by Clausius and Mossotti's relation. A single permittivity is a mean over directions, and the single index and the reflectance follow from the mean electronic permittivity. The principal indices are listed lowest first, and the birefringence is their spread.", "Tensors have x along a and y in the plane of a and b, and a Born tensor is that of the atom at its site's listed position, with a row for each direction of the field. An element's sites are numbered in the structure's order.", "The structure's stability wasn't tested in HSE06.", "The remaining notes are on the crystal's structure and ground state.", "In our tests on oxides, the gap in r²SCAN with a U missed measured ones by 0.5 eV on average, and was about as often too wide as too narrow.", "r²SCAN+U can choose the wrong magnetic order, or give one to a crystal that really has none."], "structure": {"cell": {"a": 9.658, "b": 8.837, "c": 5.289, "beta": 107.18}, "sites": [["Ca", "2a", 0, -0.001, 0], ["Fe", "2a", 0, 0.5827, 0], ["Fe", "2b", 0, 0.7873, 0.5], ["Si", "4c", 0.2086, 0.2862, 0.0128], ["Si", "4c", 0.2093, 0.1079, 0.5212], ["O", "4c", 0.1142, 0.7794, 0.8913], ["O", "4c", 0.1155, 0.6247, 0.3808], ["O", "4c", 0.1357, 0.9442, 0.4399], ["O", "4c", 0.1453, 0.1783, 0.7508], ["O", "4c", 0.149, 0.4541, 0.9584], ["O", "4c", 0.1499, 0.2014, 0.2384]], "relaxed_in": "r²SCAN+U (U = 2.5 eV on Fe)", "starting_structure": "a calculated one from the Materials Project"}, "values": {"electronic_permittivity": 3.21, "refractive_index": 1.79, "principal_refractive_indices": [1.771, 1.797, 1.808], "birefringence": 0.037, "reflectance_below_the_gap": 0.08, "electronic_polarisability_Å3_per_formula_unit": 21.8, "electronic_permittivity_tensor": [[3.26, 0, 0.04], [0, 3.23, 0], [0.04, 0, 3.15]], "born_charges_e": [{"site": "Ca", "mean": 2.42, "tensor": [[2.31, 0, -0.01], [0, 2.42, 0], [0.05, 0, 2.52]]}, {"site": "Fe1", "mean": 3.54, "tensor": [[3.8, 0, 0.06], [0, 3.53, 0], [0.19, 0, 3.28]]}, {"site": "Fe2", "mean": 3.65, "tensor": [[3.68, 0, -0.13], [0, 3.75, 0], [-0.36, 0, 3.53]]}, {"site": "Si1", "mean": 3.55, "tensor": [[3.51, -0.8, 0.1], [-0.1, 3.83, -0.16], [0.22, 0.06, 3.32]]}, {"site": "Si2", "mean": 3.56, "tensor": [[3.59, 0.73, 0.24], [0.52, 3.34, 0.3], [0.16, 0.16, 3.74]]}, {"site": "O1", "mean": -2.06, "tensor": [[-2.35, -0.34, -0.36], [-0.2, -1.76, 0.13], [-0.29, 0.1, -2.08]]}, {"site": "O2", "mean": -2.02, "tensor": [[-2.38, 0.57, -0.31], [0.6, -1.57, -0.36], [-0.27, -0.33, -2.1]]}, {"site": "O3", "mean": -2.04, "tensor": [[-1.9, -0.98, -0.1], [-0.88, -2.52, -0.08], [-0.06, -0.05, -1.7]]}, {"site": "O4", "mean": -1.88, "tensor": [[-1.63, 0.13, 0.35], [0.03, -1.72, -0.71], [0.28, -0.76, -2.29]]}, {"site": "O5", "mean": -1.99, "tensor": [[-2.19, 1.15, -0.04], [0.98, -2.62, 0.08], [-0.08, 0.12, -1.17]]}, {"site": "O6", "mean": -1.92, "tensor": [[-1.56, -0.39, 0.16], [-0.41, -1.83, 0.67], [0.11, 0.61, -2.38]]}]}, "ground_state": {"method": "r²SCAN+U", "program": "dft", "energy_above_hull_meV_per_atom": 21, "magnetic_order": "antiferromagnetic"}, "run_times": {"this_property": ["HSE06 single point (38 atoms, 12 k-points, spin-polarised): 55 s on 16 vCPUs (Intel Xeon).", "HSE06 DFPT permittivity and Born charges with their ground state (38 atoms, 12 k-points, further k-points of its own for the field's response, spin-polarised): 7.6 min on 32 vCPUs (Intel Xeon).", "Together these used 4.3 vCPU-hours."]}}